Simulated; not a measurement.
{"formula": "LiPtRhO4", "space_group": "Imma", "property": "orbital make-up of the electronic states", "method": {"name": "r²SCAN, with Löwdin's projections of the states", "program": "our DFT code", "known_error": "In our tests on 61 crystals, our DFT code and VASP agreed within 0.05 eV on a centre and 1 point on a share nine times in ten, but another choice of orbitals often changes a share by 10 to 60% of itself, and typically moves a centre by 0.1 eV, or by 0.3 for an early metal's d and 0.7 for a metal's p."}, "notes": ["Our DFT code projects the states on free atoms' orbitals, made orthogonal by Löwdin's method, and our own script averages over energy, so counts and shares are approximate.", "A shell's centre is the mean energy of the middle 80% of its filled states, over all its element's atoms, and its marks are the means around their 10% and 90% points. Its count includes its share of the bonds, so a formally empty shell has one too.", "What a shell has below the lowest energy that is counted, as in the 2s bands of N, O and F, is left out, so its count can be short.", "Energies are from the valence-band top, and states are counted down to −12 eV. A shell may have gaps between its marks, so its centre is a mean and needn't be a level. Weight in a distant band can pull a mark far out, and the centre too.", "The shares of the highest filled and the lowest empty state are means over any states that are degenerate with them. Those within 0.3 eV can differ, since a flatter band nearby can outweigh that state.", "The rest of the states lies in shells that aren't named, such as most elements' outer s, or in no orbital, as between the atoms. Most metals' empty p shells aren't projected on, so their neighbours' counts and shares take in part of that weight.", "These states are calculated without spin–orbit coupling, which would split Pt 5d.", "The remaining notes are on the crystal's structure and ground state.", "In our tests on compounds of Rh, Ir, Pd, Pt or Au with oxygen or a halogen, the gap in r²SCAN was typically 30 to 50% narrower than HSE06's, which may itself be too wide."], "structure": {"cell": {"a": 6.04, "b": 6.11, "c": 8.597}, "sites": [["Li", "4e", 0, 0.25, 0.6328], ["Pt", "4a", 0, 0, 0], ["Rh", "4c", 0.25, 0.25, 0.25], ["O", "8h", 0, 0.0247, 0.2353], ["O", "8i", 0.2215, 0.25, 0.0119]], "relaxed_in": "r²SCAN", "starting_structure": "a calculated one from the Alexandria database"}, "values": {"filled_shells": {"Pt 5d": {"electrons_per_atom": 7.7, "centre_eV": -4.26, "lower_mark_eV": -7.4, "upper_mark_eV": -1.3}, "Rh 4d": {"electrons_per_atom": 7.3, "centre_eV": -2.14, "lower_mark_eV": -6.3, "upper_mark_eV": -0.2}, "O 2p": {"electrons_per_atom": 4.9, "centre_eV": -4.6, "lower_mark_eV": -7.1, "upper_mark_eV": -1.4}}, "shares_within_0.3_eV_of_the_valence_band_top_percent": {"Rh 4d": 69, "O 2p": 26, "Pt 5d": 3, "the rest": 2}, "shares_within_0.3_eV_of_the_conduction_band_bottom_percent": {"Pt 5d": 45, "O 2p": 33, "Rh 4d": 7, "the rest": 15}, "shares_of_the_highest_filled_state_percent": {"Rh 4d": 67, "O 2p": 32, "the rest": 1}, "shares_of_the_lowest_empty_state_percent": {"Pt 5d": 49, "O 2p": 29, "the rest": 22}}, "ground_state": {"method": "r²SCAN", "program": "our DFT code", "energy_above_hull_meV_per_atom": 0, "magnetic_order": "none"}, "run_times": {"this_property": ["Our DFT code, r²SCAN single point with density of states (14 atoms, 6×6×6 k-mesh, 13×13×13 k-mesh for the density of states): 27 s on 16 vCPUs (Intel Xeon)."]}}